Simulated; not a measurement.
{"formula": "NaLi2AsO4", "space_group": "Pmn2_1", "property": "band gap under pressure", "method": {"name": "r²SCAN, from cells of slightly less and more volume with the shape and atoms relaxed, at 0 K", "program": "dft", "known_error": "In our tests of r²SCAN on nine mostly stiff crystals without moments, the gap's dE/d ln V was on average 1.0 eV from the measured one and its dE/dP 7 meV per GPa, though a soft crystal's error per GPa can be many times that."}, "notes": ["The remaining notes are on the crystal's structure and ground state.", "The gap in r²SCAN is typically 20 to 30% too narrow, by our tests."], "structure": {"cell": {"a": 6.999, "b": 5.174, "c": 5.025}, "sites": [["Na", "2a", 0, 0.2149, 0], ["Li", "4b", 0.2497, 0.3209, 0.4847], ["As", "2a", 0, 0.8105, 0.4751], ["O", "2a", 0, 0.1332, 0.5384], ["O", "2a", 0, 0.7691, 0.1399], ["O", "4b", 0.1977, 0.6722, 0.6044]], "relaxed_in": "r²SCAN", "starting_structure": "a calculated one from the Materials Project"}, "values": {"gap_slope_with_pressure_meV_per_GPa": 58.2, "gap_slope_with_log_volume_eV": -3.32, "least_direct_gap_slope_with_log_volume_eV": -4.09, "hydrostatic_bulk_modulus_GPa": 57.1}, "ground_state": {"method": "r²SCAN", "program": "dft", "energy_above_hull_meV_per_atom": 0, "band_gap_eV": 4.94, "magnetic_order": "none"}, "notes_on_the_results": {"notes": ["With 2% less and more volume (steps of 0.02 in ln V), and the shape and atoms relaxed, the pressure changes by +1.18 and −1.10 GPa, which is a bulk modulus of 57.1 GPa. Each 1% of volume changes a by −0.01%, b by 0.61% and c by 0.41%.", "The r²SCAN gap changes by +66 meV when squeezed and by −67 meV when stretched, so dE/d ln V is −3.32 eV and dE/dP is 58.2 meV per GPa.", "The least direct gap changes by +83 meV when squeezed and by −80 meV when stretched, so its dE/d ln V is −4.09 eV and its dE/dP is 71.5 meV per GPa."]}, "run_times": {"this_property": ["r²SCAN relaxation in a fixed cell, 6 runs (16 atoms, 200 k-points): from 11 s (2 steps) to 23 s (5 steps) on 16 vCPUs (AMD EPYC), summing to 1.8 min.", "r²SCAN single point with band energies, 3 runs (16 atoms, 72 k-points, bands at 43 k-points): 20 to 22 s each on 4 vCPUs (AMD EPYC), summing to 62 s.", "Together these used 33 vCPU-minutes."]}}